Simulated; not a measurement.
{"formula": "Ba3Sn2MoO9", "space_group": "C2/m", "property": "magnetic ground state among collinear orders", "method": {"name": "r²SCAN+U (U = 2.7 eV on Mo)", "program": "dft", "known_error": "On oxides and halides with a U in our tests, it told rightly whether a magnet has a net moment or is an antiferromagnet in 158 of 184, missed measured ordered moments by 0.3 μB on average, and gave an order to 10 of 11 that really have none. Its competing phases and elements may have used one too. Put on one zero, their energies agreed within 0.13 meV per atom in nine of ten, but about one magnetic run in fifty ended in another state."}, "notes": ["The moments are spins alone, and a site's is that within a sphere whose radius is about 0.4 of its atom's shortest bond. That holds only a third to three quarters of a 4d or 5d ion's spin.", "A label such as O3 counts that element's sites, in the structure's order.", "The values with spin–orbit coupling rest on a further run, with no atom moved and the spins started along c. All the others leave it out.", "The gap in r²SCAN+U may be too narrow, but a U on Mo or W can also open a gap in a crystal that is really a metal.", "With a U, an order of the d orbitals can distort a crystal far more than it really does."], "caution": "Some of these results are doubtful; see the notes after them.", "structure": {"cell": {"a": 10.138, "b": 5.801, "c": 7.14, "beta": 90.74}, "sites": [["Ba", "2a", 0, 0, 0], ["Ba", "4i", 0.332, 0, 0.6652], ["Sn", "4i", 0.3338, 0, 0.1672], ["Mo", "2c", 0, 0, 0.5], ["O", "2b", 0, 0.5, 0], ["O", "4e", 0.25, 0.25, 0], ["O", "4i", 0.1718, 0, 0.3349], ["O", "8j", 0.0793, 0.2471, 0.6663]], "relaxed_in": "r²SCAN+U (U = 2.7 eV on Mo)", "starting_structure": "a calculated one from the Alexandria database"}, "values": {"magnetic_order": "antiferromagnetic", "kind_of_order_is_decided_in_this_method": true, "net_moment_μB_per_formula_unit": 0.0, "site_moments_μB": {"Mo": [1.11, -1.11], "O3": [0.04, -0.04]}, "with_spin_orbit": {"sizes_of_spin_moments_μB": {"Mo": 1.11}}, "without_it_on_the_same_k_points": {"sizes_of_spin_moments_μB": {"Mo": 1.11}}, "list_of_orders": [{"order": "the ground state's order (spins opposed in none of the Mo–Mo pairs at 5.80 Å, all at 5.84 Å and none at 7.14 Å)", "energy_meV_per_magnetic_atom": -5.7}, {"order": "spins opposed in none of the Mo–Mo pairs at 5.80 Å, all at 5.84 Å and all at 7.14 Å", "energy_meV_per_magnetic_atom": -5.7}, {"order": "spins opposed in all of the Mo–Mo pairs at 5.80 Å, half at 5.84 Å and all at 7.14 Å", "energy_meV_per_magnetic_atom": -3.2}, {"order": "spins opposed in all of the Mo–Mo pairs at 5.80 Å, half at 5.84 Å and none at 7.14 Å", "energy_meV_per_magnetic_atom": -3.2}, {"order": "parallel spins", "energy_meV_per_magnetic_atom": 0}]}, "ground_state": {"method": "r²SCAN+U", "program": "dft", "energy_above_hull_meV_per_atom": 17}, "notes_on_the_results": {"notes": ["By their coarse meshes of k-points, the list's energies can be several meV off.", "The crystal's relaxation began in space group P-3m1 with 15 atoms in the primitive cell, and didn't keep that symmetry.", "Spins are parallel out to 5.80 Å, and opposed in all of the Mo–Mo pairs at 5.84 Å and in none at 7.14 Å. The spins form alternating (100) layers, 5.1 Å apart.", "This is the lowest state found from seven collinear starts. The list's distances and energies, per Mo, are from rougher runs with fewer k-points, on the structure relaxed from parallel spins. With the full k-points, and relaxed only where that promised a gain, this state lies 5.7 meV per Mo below parallel spins. Relaxing this order promised next to no gain, so its structure is the one to which the parallel start relaxed. The list leaves out further states, from 0.0 up.", "The electrons with a U may settle in several states, and this is the lowest that a search found in this cell. The orbitals with a U have less symmetry than the starting structure, and the atoms were free to follow. A run that starts from free atoms' orbitals, with high parallel spins, ends instead in a metal. That lies 19 meV per atom above the lowest state that a search of the orbitals finds, with both on a starting guess that a learned potential had relaxed and DFT hadn't."]}}